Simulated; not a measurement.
{"formula": "AgZr2(PO4)3", "space_group": "R-3c", "property": "relaxed structure and formation energy", "method": {"name": "r²SCAN", "program": "dft", "known_error": "On oxides and halides in our tests, it missed measured formation enthalpies by 0.07 eV per atom and volumes by 1% on average. Its competing phases and elements may have used any of our builds. Put on one zero, their energies agreed within 0.13 meV per atom in nine of ten, but about one magnetic run in fifty ended in another state."}, "notes": ["The hull is built from a list of measured and predicted phases of these elements, in the same method. Most of those were relaxed by a learned potential and then loosely by DFT, which in a few left the potential's cell as it was.", "In our tests the cohesive energies of 22 transition metals missed by 0.4 eV per atom on average, and a compound carries its elements' errors in proportion.", "A label such as O1 counts that element's sites, in the structure's order.", "Through its 6 O, Ag shares faces with 2 Zr, and corners with 6 P. Through its 6 O, Zr shares a face with 1 Ag, and corners with 6 P. Through its 4 O, P shares corners with 2 Ag and 4 Zr.", "The formation energy is relative to fcc Ag, ω-Zr (lower in r²SCAN than its usual form), black P (measured enthalpies usually start from red P or else from white P, which lies higher) and O₂ molecules.", "r²SCAN puts Cu's and Ag's filled d levels too high, so such a compound's gap is typically 0.8 to 1.5 eV too narrow, and can close."], "values": {"formation_energy_eV_per_atom": -2.75, "energy_above_hull_meV_per_atom": 0, "cohesive_energy_eV_per_atom": 6.0, "band_gap_eV": 4.42, "gap_is_direct": true, "least_direct_gap_eV": 4.42, "density_g_per_cm3": 3.68, "volume_Å3_per_atom": 14.41, "magnetic_order": "none", "dimensions_of_bonding": 3, "is_polar": false, "nearest_neighbours_Å": {"P–O": 1.53, "Zr–O": 2.05, "Ag–O": 2.58}, "neighbours": {"Ag": "6 O at 2.58 Å", "Zr": "6 O (3 at 2.05 and 3 at 2.10 Å) [ZrO₆ octahedron, angles 85 to 93°]", "P": "4 O (2 at 1.53 and 2 at 1.54 Å)", "O1": "1 P at 1.53 Å and 1 Zr at 2.05 Å (P–O–Zr 157°)", "O2": "1 P at 1.54 Å, 1 Zr at 2.10 Å (P–O–Zr 145°) and 1 Ag at 2.58 Å"}, "shortest_distances_of_other_pairs_Å": {"Ag–Zr": 3.3}, "lowest_mixture_of_other_formulas": [{"formula": "Zr2O(PO4)2", "space_group": "Cmce", "share_of_atoms": 0.481, "formation_energy_eV_per_atom": -3.089, "structure_is_from": "the Materials Project"}, {"formula": "ZrP2O7", "space_group": "P2_1/c", "share_of_atoms": 0.37, "formation_energy_eV_per_atom": -2.859, "structure_is_by_analogy": true}, {"formula": "Ag3PO4", "space_group": "C2/c", "share_of_atoms": 0.148, "formation_energy_eV_per_atom": -1.234, "structure_is_by_analogy": true}], "energy_above_that_mixture_meV_per_atom": -21}, "structure": {"cell": {"a": 8.877, "c": 22.802}, "sites": [["Ag", "6b", 0, 0, 0], ["Zr", "12c", 0, 0, 0.1449], ["P", "18e", 0.2896, 0, 0.25], ["O", "36f", 0.0156, 0.1992, 0.1951], ["O", "36f", 0.0248, 0.1957, 0.9127]], "relaxed_in": "r²SCAN", "before_relaxation": {"source": "a guess, made by putting other elements into another crystal's structure, and relaxing or resizing it with learned potentials", "space_group": "Cc", "cell": {"a": 15.384, "b": 8.903, "c": 9.161, "beta": 123.83}, "sites": [["Ag", "4a", 0, 0.1953, 0], ["Zr", "4a", 0.1327, 0.2526, 0.4342], ["Zr", "4a", 0.3441, 0.2477, 0.0664], ["P", "4a", 0.0947, 0.3932, 0.7522], ["P", "4a", 0.2395, 0.038, 0.25], ["P", "4a", 0.383, 0.392, 0.7485], ["O", "4a", 0.0905, 0.4361, 0.2683], ["O", "4a", 0.093, 0.3584, 0.5868], ["O", "4a", 0.1624, 0.1371, 0.2646], ["O", "4a", 0.1748, 0.06, 0.5863], ["O", "4a", 0.1943, 0.3298, 0.9148], ["O", "4a", 0.2843, 0.3301, 0.5847], ["O", "4a", 0.3035, 0.0586, 0.9148], ["O", "4a", 0.3144, 0.139, 0.2345], ["O", "4a", 0.3853, 0.3573, 0.9139], ["O", "4a", 0.3871, 0.4358, 0.2343], ["O", "4a", 0.4787, 0.3237, 0.7615], ["O", "4a", 0.4999, 0.1799, 0.2381]]}}, "notes_on_the_results": {"notes": ["DFT reaches this structure both by itself and after a learned potential has taken the relaxation's first steps. No distortion of lower symmetry was looked for, except any that an order of spins or orbitals brings, so the crystal may be unstable against one.", "The crystal's relaxation began in space group Cc with 36 atoms in the primitive cell, and ended within 0.03 Å of the higher symmetry of space group R-3c.", "The Ag₃PO₄ in the mixture lies 12 meV per atom below a measured form, which is in space group P-43n (COD 1007043).", "No other structure of this formula was found to lie lower.", "No moments survive from a start with parallel spins.", "The band gap is direct, at Γ."]}, "run_times": {"relaxation_and_ground_state": ["The learned potential PET-MAD, first guess at the structure, which DFT may not use (36 atoms): 23 s on 4 vCPUs (AMD EPYC).", "r²SCAN single point, 2 runs (36 atoms, 24 k-points, spin-polarised): 17 to 22 s each on 16 vCPUs (AMD EPYC).", "r²SCAN relaxation, 4 runs (36 atoms): from 14 s (24 k-points, 2 steps) to 31 s (72 k-points, 2 steps) on 16 vCPUs (AMD EPYC), summing to 91 s.", "r²SCAN single point with band energies, 2 runs (36 atoms, 24 k-points): 18 s (bands at 13 k-points) and 40 s (bands at 65 k-points) on 16 vCPUs (AMD EPYC).", "Together these used 52 vCPU-minutes."]}}